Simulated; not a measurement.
{"formula": "ScZnIn", "space_group": "P6_3/mmc", "property": "relaxed structure and formation energy", "method": {"name": "r²SCAN", "program": "dft", "known_error": "On alloys and other crystals with few anions or none in our tests, it missed measured formation enthalpies by 0.05 eV per atom and volumes by 1.5% on average. Its competing phases and elements may have used any of our builds. Put on one zero, their energies agreed within 0.13 meV per atom in nine of ten, but about one magnetic run in fifty ended in another state."}, "notes": ["A learned potential took the relaxation's first steps, and DFT finished it. No distortion of lower symmetry was looked for, except any that an order of spins or orbitals brings, so the crystal may be unstable against one.", "The hull is built from a list of measured and predicted phases of these elements, in the same method. Most of those were relaxed by a learned potential and then loosely by DFT, which in a few left the potential's cell as it was.", "In our tests the cohesive energies of 22 transition metals missed by 0.4 eV per atom on average, and a compound carries its elements' errors in proportion.", "The states at the Fermi level are averaged over about 0.1 eV.", "A label such as Sc1 counts that element's sites, in the structure's order.", "The formation energy is relative to hcp Sc (ferromagnetic in r²SCAN, unlike the real metal; the moments lower that metal by about 40 meV per Sc atom), hcp Zn and tetragonal In."], "caution": "Some of these results are doubtful; see the notes after them.", "structure": {"cell": {"a": 4.565, "c": 13.15}, "sites": [["Sc", "2a", 0, 0, 0], ["Sc", "2b", 0, 0, 0.25], ["Zn", "4f", "1/3", "2/3", 0.1346], ["In", "4f", "1/3", "2/3", 0.6201]], "relaxed_in": "r²SCAN", "before_relaxation": {"source": "a calculated one from the Alexandria database", "space_group": "P6_3/mmc", "cell": {"a": 4.605, "c": 13.176}, "sites": [["Sc", "2a", 0, 0, 0], ["Sc", "2b", 0, 0, 0.25], ["Zn", "4f", "1/3", "2/3", 0.1359], ["In", "4f", "1/3", "2/3", 0.6191]]}}, "values": {"formation_energy_eV_per_atom": -0.436, "energy_above_hull_meV_per_atom": 43, "cohesive_energy_eV_per_atom": 3.07, "band_gap_eV": 0.0, "states_at_fermi_level_per_eV_per_atom": 0.55, "unenhanced_sommerfeld_coefficient_mJ_per_K2_per_mol_of_atoms": 1.3, "density_g_per_cm3": 6.3, "volume_Å3_per_atom": 19.78, "magnetic_order": "antiferromagnetic", "kind_of_order_is_decided_in_this_method": false, "net_moment_μB_per_formula_unit": 0.0, "dimensions_of_bonding": 3, "is_polar": false, "nearest_neighbours_Å": {"Zn–In": 2.64, "Sc–Zn": 3.04, "Sc–In": 3.07}, "neighbours": {"Sc1": "6 In at 3.07 Å, 6 Zn at 3.17 Å and 2 Sc at 3.29 Å", "Sc2": "6 Zn at 3.04 Å, 6 In at 3.14 Å and 2 Sc at 3.29 Å", "Zn": "4 In (3 at 2.64 and 1 at 3.35 Å), 1 Zn at 3.04 Å and 6 Sc (3 at 3.04 and 3 at 3.17 Å)", "In": "4 Zn (3 at 2.64 and 1 at 3.35 Å), 6 Sc (3 at 3.07 and 3 at 3.14 Å) and 1 In at 3.42 Å"}, "lowest_mixture_of_other_formulas": [{"formula": "ScZn3", "space_group": "Pnma", "share_of_atoms": 0.444, "formation_energy_eV_per_atom": -0.359, "structure_is_by_analogy": true}, {"formula": "ScIn2", "space_group": "Cmmm", "share_of_atoms": 0.333, "formation_energy_eV_per_atom": -0.467, "structure_is_from": "the Materials Project"}, {"formula": "ScIn", "space_group": "P4/mmm", "share_of_atoms": 0.222, "formation_energy_eV_per_atom": -0.556, "structure_is_from": "the Materials Project"}], "energy_above_that_mixture_meV_per_atom": 3}, "notes_on_the_results": {"notes": ["The crystal lies 43 meV per atom above another structure of this formula, one from OQMD in space group P6_3mc. That structure has a formation energy of −0.479 eV per atom and 20.1 Å³ per atom, and is listed with 6 atoms in its primitive cell. On its own mesh of k-points, that structure's gap is zero in r²SCAN.", "The magnetic order is undecided, since the lowest states are too close to rank with confidence. DFT often gives a metal weak moments that the real one lacks, so this one's may not be real."]}, "run_times": {"relaxation_and_ground_state": ["The learned potential PET-MAD, first guess at the structure, which DFT may not use (12 atoms): 12 s on 4 vCPUs (AMD EPYC).", "r²SCAN single point, 9 runs (12 atoms): from 6 s (192 k-points, light settings) to 55 s (192 k-points, spin-polarised, light settings) on 4 vCPUs (AMD EPYC), summing to 3.0 min.", "r²SCAN single point, 6 runs: from 6 s (24 atoms, 96 k-points, light settings) to 71 s (24 atoms, 96 k-points, spin-polarised, light settings) on 16 vCPUs, summing to 3.2 min.", "r²SCAN relaxation, 3 runs: from 9 s (12 atoms, 192 k-points, 6 steps) to 69 s (24 atoms, 288 k-points, spin-polarised, 4 steps) on 16 vCPUs (AMD EPYC), summing to 87 s.", "r²SCAN single point (12 atoms, 484 k-points, spin-polarised): 92 s on 16 vCPUs (AMD EPYC).", "r²SCAN single point with band energies (24 atoms, 288 k-points, bands at 108 k-points, spin-polarised): 98 s on 16 vCPUs (AMD EPYC).", "Together these used 2.3 vCPU-hours."]}}